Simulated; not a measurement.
{"formula": "Al2Si2O5(OH)4", "space_group": "Cc", "property": "refractive index and optical absorption", "method": {"name": "r²SCAN+rVV10 by independent particles, moved to HSE06's gap, without excitons, local fields, phonons or spin–orbit coupling", "program": "dft", "known_error": "In our tests on 54 crystals with direct gaps over 1.2 eV, it missed the refractive index measured below the gap by 3% on average, while Abbe numbers were about a quarter too high, and absorption near the edge was often only half the measured."}, "notes": ["Local fields would lower the index and the absorption most for light polarised perpendicular to its layers. In our tests on four layered semiconductors, that index less the one within the layers was 0.2 to 0.6 too high, so a large birefringence may be half the real one, and a small one many times too small or of the wrong sign.", "The onsets share the error of HSE06's gap. In our tests on 19 crystals other than halides to which it gave over 6 eV, HSE06 missed the measured gap, mostly an edge of absorption, by 0.65 eV on average, and was usually too narrow.", "The remaining notes are on the crystal's structure and ground state.", "The gap in r²SCAN+rVV10 is typically 20 to 30% too narrow, by our tests."], "values": {"refractive_index_at_long_wavelengths": 1.55, "electronic_permittivity": 2.41, "refractive_index_at_589_nm": 1.56, "refractive_index_at_589_nm_by_polarisation": {"along a": 1.55, "along b": 1.56, "along c": 1.57}, "birefringence_at_long_wavelengths": 0.019, "birefringence_at_589_nm": 0.02, "abbe_number": 90, "onset_of_direct_absorption_at_1_per_μm_eV": 7.36, "onset_above_band_gap_eV": 0.2, "onset_of_direct_absorption_at_10_per_μm_eV": 9.19, "direct_absorption_at_589_nm_per_μm": 0, "efficiency_of_an_ideal_solar_cell_0.5_μm_thick_by_direct_absorption_percent": 0.0}, "measured": ["Measured: refractive index 1.56 (dickite, at 589 nm, single listed value).", "Measured: refractive index 1.563 (dickite, at 589 nm).", "Measured: refractive index 1.56 (dickite, at 589 nm, anisotropic crystal).", "Measured: refractive index 1.562 (dickite, at 589 nm, mean index, oriented aggregate).", "Measured: refractive index 1.56 (nacrite, at 589 nm, single value).", "Measured: size of the birefringence 0.006 (nacrite)."], "structure": {"cell": {"a": 5.136, "b": 8.862, "c": 14.121, "beta": 89.97}, "sites": [["Al", "4a", 0, -0.013, 0], ["Al", "4a", 0.0061, 0.3492, 0.5008], ["H", "4a", 0.1057, 0.4139, 0.0908], ["H", "4a", 0.1744, 0.1349, 0.1335], ["H", "4a", 0.1709, 0.1802, 0.632], ["H", "4a", 0.4066, 0.2756, 0.4193], ["Si", "4a", 0.345, 0.0011, 0.8073], ["Si", "4a", 0.3574, 0.3299, 0.8071], ["O", "4a", 0.073, 0.3872, 0.7756], ["O", "4a", 0.0798, 0.0646, 0.2597], ["O", "4a", 0.1267, 0.1803, 0.5658], ["O", "4a", 0.1893, 0.4958, 0.5683], ["O", "4a", 0.1901, 0.1328, 0.0655], ["O", "4a", 0.3139, 0.3699, 0.4247], ["O", "4a", 0.3145, 0.0133, 0.9203], ["O", "4a", 0.3918, 0.1645, 0.7582], ["O", "4a", 0.3899, 0.321, 0.9203]], "relaxed_in": "r²SCAN+rVV10", "starting_structure": "a calculated one from the Materials Project"}, "ground_state": {"method": "r²SCAN+rVV10", "program": "dft", "energy_above_hull_meV_per_atom": 9, "magnetic_order": "none"}, "notes_on_the_results": {"notes": ["Every transition is moved up by 1.28 eV, which makes the least direct gap 7.28 eV, as in HSE06. The band gap in HSE06 is 7.17 eV, and without phonons nothing is absorbed between the two.", "The transition across r²SCAN+rVV10's least direct gap, at Γ, is allowed: its Kane energy 2|p|²/m is 1.21 eV, as a mean over polarisations. That is summed over the 2 transitions within about 0.03 eV of the lowest. Another strong transition lies only 0.09 eV higher, and isn't counted.", "Some polarisation reaches 1 per μm at 7.30 eV, and at 7.47 eV all of them do, a spread of 0.17 eV. The first polarisation lies along a and the last along b, 90° apart.", "Up to 14 eV, the mean ε₂, smoothed by 0.1 eV, has a peak of 2.7 at 13.0 eV."]}, "run_times": {"this_property": ["HSE06 single point with band energies (34 atoms, 30 k-points, bands at 5 k-points): 32 s on 16 vCPUs (AMD EPYC).", "r²SCAN+rVV10 single point with independent-particle optics (34 atoms, 48 k-points, 12-point k-mesh for the optics, 157 bands, k·p interpolation between the k-points): 26 s on 16 vCPUs (AMD EPYC).", "r²SCAN+rVV10 single point with independent-particle optics (34 atoms, 48 k-points, 1 k-point for the optics, 59 empty bands): 21 s on 16 vCPUs (AMD EPYC).", "Together these used 21 vCPU-minutes."]}}